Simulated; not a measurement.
{"material": "amorphous SiO₂/largely crystalline HfO₂ with an oxide layer of 75% Th and 25% Ba", "family": "dipole layers between amorphous silica and largely crystalline hafnia", "design": {"dopant": "Th", "codopant": "Ba", "share": 25}, "added_cations_1e14_per_cm2": {"Ba": 1.81, "Th": 5.44}, "method": "Learned potentials made this structure. NEP89 quenched the two films, and PET-MAD relaxed them, and then, with every mass set to 25 u, melted the middle of the stack at 5000 K, held it at 3200 K for 4.5 ps, cooled it to 1400 K in 9 ps and then to 100 K, and relaxed it. r²SCAN at 500 eV (PAW, Γ point, dipole correction) then relaxed it for up to 12 steps, towards 0.12 eV/Å. Atoms tagged 0 stayed where the potentials put them, and those tagged 2 moved as one body. The undoped stacks' and crystalline oxides' values were calculated beforehand in the DFT code, with the same PAW files. A threshold shift is the vacuum step of a blank, which is the same stack with a layer of HfO₂, less this stack's.", "check_against_measurements": "This method missed its check: for six elements, differences between mean shifts were 0.32 V off, where 0.25 was allowed and predicting no change gives 0.44. That supports a large change's direction, and not its size. The other quantities are unchecked. No measured shift was compared for Ba. No measured shift was compared for Th.", "limits": "There is no silicon channel, gate metal or fixed charge, and the layer was put at the interface by hand. The potentials have no explicit long-range electrostatics. PET-MAD's energies favour large dipoles more than r²SCAN's do, so it probably exaggerates differences between layers. The slab's free faces can set its gap. The melt's height is fixed by an assumed volume for each oxide, which the added thickness mostly repeats.", "note": "This is one small glass. Its step scatters from glass to glass by 0.6 to 1.2 V, depending on the layer, so only the mean of many is a prediction. A state's shares are as the DFT code divides it among the atoms, and another division would give other shares.", "zero_of_the_shifts": "The blank only adds HfO₂ to HfO₂, which should shift nothing, yet its vacuum step lies 0.26 ± 0.05 V from that of the stack with no layer, for an unknown cause. So the zero of these shifts is unsure by about that much, and those from the blank were mostly more negative than the measured ones.", "threshold_shift_of_all_cells_V": {"mean": -0.793, "standard_error": 0.072, "cells": 128, "mean_from_the_stack_with_no_layer": -0.529}, "r2SCAN": {"vacuum_step_hafnia_less_silica_eV": -0.751, "slab_gap_eV": 4.026, "highest_filled_state_shares": {"Si": 0.0, "O": 0.95, "Hf": 0.05, "Ba": 0.0, "Th": 0.0}, "lowest_empty_state_shares": {"Si": 0.0, "O": 0.45, "Hf": 0.55, "Ba": 0.0, "Th": 0.0}, "threshold_shift_V": -0.865, "largest_force_left_eV_per_angstrom": 0.328, "dopants": {"Ba": {"effective_coordination_number": 4.97, "oxygen_bond_angstrom": 2.722, "share_of_its_oxygens_on_Si": 0.89, "share_of_its_oxygens_on_Hf": 0.11}, "Th": {"effective_coordination_number": 5.99, "oxygen_bond_angstrom": 2.365, "share_of_its_oxygens_on_Si": 0.46, "share_of_its_oxygens_on_Hf": 0.46}}, "Si_O_Si_bridges": 40, "oxygens_on_one_Si": 16, "O_O_bonds": 0}, "structure_from_the_learned_potentials": {"cell_angstrom": [10.5, 10.5, 30.0], "elements": "Si O Si O O O O O O Si O O O O Si Si O Si O Si O O O O Si O Si Si O O Si O O Si Si Si O O O Si O Si O O O Si Si Si Si O O O O O O O O O O O Si Si O O Si O O Si O O O O Hf O O O O O O O O O O O Hf Hf Hf O Hf O O O O O Hf Hf O O Hf O Hf O O O Hf O O O O Hf Hf O O Hf O O O O Hf Hf O O Hf Hf O O Hf O O Hf O O O Hf Hf O O O Hf O Hf O Hf O O O Ba O O O Th Th O Th O O Th O O Ba O O O Th Th O", "tags": "1110101011001010111000011000011000001001101011011110011011100010000111001111212221121112122211122121222212112221222121112112111221111221122122221111111111111111111111", "positions_angstrom": [[4.196, 8.306, 14.258], [9.463, 2.368, 10.976], [10.468, 5.269, 14.929], [9.895, 1.526, 6.336], [2.508, 3.169, 16.189], [2.95, 8.216, 5.614], [5.263, 9.322, 14.99], [3.954, 6.67, 9.039], [4.656, 3.09, 10.447], [7.219, 0.456, 11.588], [7.539, 0.433, 5.568], [5.524, 9.154, 5.539], [1.566, 5.928, 12.129], [8.316, 4.594, 7.98], [4.494, 9.703, 11.632], [4.426, 3.384, 8.862], [5.66, 4.328, 12.565], [7.183, 4.884, 9.082], [1.06, 1.0, 10.708], [0.412, 2.685, 6.879], [1.203, 8.597, 7.525], [1.874, 0.763, 8.504], [1.94, 2.366, 6.463], [7.536, 6.435, 9.522], [8.811, 6.866, 10.491], [10.326, 4.081, 6.314], [7.068, 9.426, 6.009], [8.041, 10.284, 8.609], [0.317, 2.795, 8.508], [4.871, 8.642, 10.454], [2.262, 0.165, 9.989], [9.375, 7.399, 7.56], [2.1, 6.208, 7.108], [9.219, 7.242, 5.942], [4.06, 9.236, 6.269], [2.875, 1.327, 7.314], [6.722, 1.993, 11.701], [3.12, 4.274, 8.534], [8.546, 5.795, 5.617], [6.021, 3.394, 11.321], [3.642, 9.078, 12.856], [1.636, 7.568, 6.336], [4.907, 6.921, 13.776], [5.764, 4.244, 8.509], [7.222, 4.137, 10.517], [7.05, 3.16, 15.86], [8.265, 1.59, 6.445], [3.869, 8.295, 9.247], [0.84, 5.287, 10.88], [1.204, 4.91, 18.05], [7.588, 10.311, 10.148], [0.289, 7.352, 5.409], [3.415, 0.221, 6.27], [1.157, 3.664, 10.861], [3.617, 0.406, 10.899], [9.588, 9.929, 8.273], [9.732, 5.527, 10.759], [7.081, 9.321, 16.958], [5.931, 10.161, 12.208], [7.849, 1.303, 8.023], [10.303, 8.498, 8.323], [2.657, 5.803, 8.583], [1.408, 5.994, 9.533], [7.112, 9.356, 7.641], [8.732, 4.411, 6.436], [4.313, 8.902, 7.82], [8.168, 8.371, 5.408], [0.313, 2.429, 10.132], [2.432, 9.019, 9.77], [9.919, 7.985, 9.879], [4.19, 2.051, 7.959], [7.878, 3.098, 5.943], [5.121, 9.661, 17.048], [0.338, 8.391, 17.696], [0.513, 8.379, 20.493], [9.495, 5.548, 13.669], [0.68, 4.244, 24.591], [7.282, 3.037, 20.344], [4.181, 4.244, 24.591], [0.681, 9.493, 24.592], [9.433, 1.835, 22.582], [4.964, 2.65, 18.932], [2.38, 2.845, 19.219], [7.681, 9.492, 24.591], [0.458, 9.989, 19.039], [4.797, 6.474, 18.992], [9.398, 7.015, 20.493], [4.182, 9.493, 24.591], [2.524, 8.179, 20.745], [5.932, 9.81, 22.772], [5.93, 1.837, 22.582], [9.432, 9.81, 22.771], [0.337, 0.626, 20.837], [0.144, 3.649, 14.998], [4.2, 3.264, 17.133], [2.43, 8.342, 24.162], [4.178, 7.052, 24.529], [2.885, 8.14, 15.203], [9.432, 3.093, 24.164], [10.012, 5.981, 16.298], [4.182, 5.678, 23.061], [7.684, 4.243, 24.592], [7.684, 7.051, 24.532], [4.183, 1.803, 24.539], [3.417, 1.043, 19.101], [2.431, 4.562, 22.773], [4.321, 1.131, 20.964], [2.567, 9.775, 19.618], [9.432, 4.557, 22.769], [5.932, 3.092, 24.165], [9.432, 8.342, 24.163], [4.642, 8.002, 20.5], [0.682, 7.051, 24.536], [4.183, 0.431, 23.066], [2.426, 7.088, 22.578], [4.219, 4.855, 20.675], [0.682, 1.802, 24.537], [3.807, 5.11, 17.872], [8.03, 4.513, 19.083], [2.115, 4.767, 19.798], [2.433, 1.84, 22.584], [7.904, 8.29, 19.865], [9.124, 1.625, 20.35], [2.432, 3.094, 24.166], [0.676, 5.61, 20.948], [9.727, 3.24, 19.275], [5.359, 2.975, 20.826], [5.933, 4.56, 22.774], [5.932, 7.086, 22.58], [6.341, 9.319, 20.475], [9.317, 6.052, 18.778], [7.949, 5.641, 20.948], [9.311, 0.539, 18.698], [7.683, 0.428, 23.064], [0.681, 5.68, 23.062], [7.566, 0.367, 21.002], [5.418, 10.165, 19.013], [7.682, 1.801, 24.534], [0.683, 0.43, 23.065], [9.564, 1.221, 14.868], [7.684, 5.677, 23.062], [9.435, 7.085, 22.58], [5.932, 8.343, 24.162], [2.433, 9.814, 22.774], [1.477, 0.841, 17.953], [6.864, 1.55, 15.845], [0.426, 8.01, 13.177], [8.24, 7.352, 11.918], [1.444, 5.978, 14.838], [9.138, 8.577, 15.121], [7.119, 5.973, 13.544], [1.856, 6.928, 16.95], [4.348, 7.896, 17.61], [9.394, 2.593, 13.278], [8.391, 0.366, 12.678], [7.876, 3.67, 17.171], [0.587, 2.794, 17.309], [6.592, 5.896, 18.498], [7.204, 6.498, 15.536], [3.257, 4.643, 13.596], [5.523, 3.788, 15.788], [2.598, 6.771, 19.375], [4.104, 0.956, 17.178], [7.801, 10.259, 14.924], [8.453, 7.453, 17.075], [7.713, 3.621, 14.408]]}, "structure_after_r2SCAN": {"cell_angstrom": [10.5, 10.5, 30.0], "elements": "Si O Si O O O O O O Si O O O O Si Si O Si O Si O O O O Si O Si Si O O Si O O Si Si Si O O O Si O Si O O O Si Si Si Si O O O O O O O O O O O Si Si O O Si O O Si O O O O Hf O O O O O O O O O O O Hf Hf Hf O Hf O O O O O Hf Hf O O Hf O Hf O O O Hf O O O O Hf Hf O O Hf O O O O Hf Hf O O Hf Hf O O Hf O O Hf O O O Hf Hf O O O Hf O Hf O Hf O O O Ba O O O Th Th O Th O O Th O O Ba O O O Th Th O", "tags": "1110101011001010111000011000011000001001101011011110011011100010000111001111212221121112122211122121222212112221222121112112111221111221122122221111111111111111111111", "positions_angstrom": [[3.939, 8.046, 14.075], [9.493, 2.338, 11.032], [10.343, 4.816, 14.791], [9.895, 1.526, 6.336], [2.061, 2.309, 16.2], [2.95, 8.216, 5.614], [4.937, 9.018, 14.939], [3.954, 6.67, 9.039], [4.698, 3.03, 10.431], [7.151, 0.322, 11.594], [7.539, 0.433, 5.568], [5.524, 9.154, 5.539], [1.436, 5.992, 12.123], [8.316, 4.594, 7.98], [4.416, 9.643, 11.617], [4.426, 3.384, 8.862], [5.792, 4.358, 12.415], [7.189, 4.836, 9.082], [1.09, 1.02, 10.707], [0.412, 2.685, 6.879], [1.203, 8.597, 7.525], [1.874, 0.763, 8.504], [1.94, 2.366, 6.463], [7.472, 6.382, 9.562], [8.806, 6.83, 10.458], [10.326, 4.081, 6.314], [7.068, 9.426, 6.009], [8.041, 10.284, 8.609], [0.317, 2.795, 8.508], [4.885, 8.628, 10.437], [2.259, 0.158, 9.984], [9.375, 7.399, 7.56], [2.1, 6.208, 7.108], [9.219, 7.242, 5.942], [4.06, 9.236, 6.269], [2.875, 1.327, 7.314], [6.734, 1.894, 11.754], [3.12, 4.274, 8.534], [8.546, 5.795, 5.617], [6.103, 3.313, 11.26], [3.486, 8.971, 12.741], [1.636, 7.568, 6.336], [4.804, 6.775, 13.533], [5.764, 4.244, 8.509], [7.323, 3.92, 10.394], [6.548, 2.897, 15.677], [8.265, 1.59, 6.445], [3.868, 8.29, 9.242], [0.795, 5.297, 10.857], [0.696, 4.291, 17.8], [7.52, 10.259, 10.131], [0.289, 7.352, 5.409], [3.415, 0.221, 6.27], [1.192, 3.693, 10.823], [3.619, 0.393, 10.887], [9.588, 9.929, 8.273], [9.701, 5.473, 10.61], [6.719, 8.898, 16.844], [5.843, 10.089, 12.26], [7.849, 1.303, 8.023], [10.303, 8.498, 8.323], [2.657, 5.803, 8.583], [1.424, 6.014, 9.539], [7.112, 9.356, 7.641], [8.732, 4.411, 6.436], [4.313, 8.902, 7.82], [8.168, 8.371, 5.408], [0.321, 2.444, 10.156], [2.435, 9.014, 9.756], [9.892, 7.978, 9.862], [4.19, 2.051, 7.959], [7.878, 3.098, 5.943], [4.704, 8.999, 17.028], [-0.072, 7.842, 17.552], [0.096, 7.741, 20.363], [9.427, 5.0, 13.463], [0.251, 3.592, 24.441], [6.826, 2.371, 20.166], [3.753, 3.592, 24.441], [0.252, 8.841, 24.442], [9.004, 1.183, 22.432], [4.43, 2.053, 18.773], [1.798, 2.155, 19.292], [7.253, 8.84, 24.441], [0.062, 9.366, 18.95], [4.307, 5.716, 18.946], [9.039, 6.33, 20.34], [3.754, 8.84, 24.442], [2.114, 7.533, 20.615], [5.504, 9.158, 22.622], [5.501, 1.185, 22.432], [9.004, 9.157, 22.621], [-0.107, -0.004, 20.71], [-0.239, 3.221, 15.071], [3.812, 2.587, 16.894], [2.002, 7.69, 24.012], [3.75, 6.4, 24.379], [2.583, 7.704, 14.905], [9.004, 2.441, 24.014], [9.84, 5.85, 15.928], [3.753, 5.025, 22.911], [7.255, 3.591, 24.442], [7.255, 6.399, 24.382], [3.754, 1.151, 24.389], [2.905, 0.475, 18.984], [2.003, 3.91, 22.623], [3.886, 0.503, 20.811], [2.156, 9.153, 19.532], [9.004, 3.905, 22.619], [5.503, 2.44, 24.015], [9.004, 7.69, 24.013], [4.195, 7.313, 20.378], [0.253, 6.399, 24.386], [3.754, -0.222, 22.916], [1.997, 6.436, 22.428], [3.804, 4.236, 20.543], [0.254, 1.15, 24.388], [3.276, 4.381, 17.784], [7.597, 3.904, 18.96], [1.563, 4.09, 19.53], [2.005, 1.188, 22.434], [7.56, 7.657, 19.665], [8.677, 1.001, 20.205], [2.003, 2.442, 24.016], [0.201, 4.969, 20.785], [9.286, 2.622, 19.142], [4.909, 2.334, 20.665], [5.504, 3.908, 22.624], [5.504, 6.434, 22.43], [5.97, 8.581, 20.383], [8.859, 5.463, 18.559], [7.567, 4.995, 20.808], [8.952, -0.023, 18.512], [7.254, -0.225, 22.914], [0.253, 5.027, 22.912], [7.162, -0.312, 20.851], [5.083, 9.439, 18.946], [7.253, 1.149, 24.384], [0.255, -0.222, 22.915], [9.13, 0.865, 15.121], [7.255, 5.025, 22.912], [9.006, 6.433, 22.43], [5.503, 7.69, 24.012], [2.004, 9.162, 22.625], [1.088, 0.164, 17.827], [6.251, 1.294, 15.605], [0.171, 7.852, 13.344], [8.313, 7.286, 11.914], [1.421, 5.217, 14.812], [8.309, 7.971, 14.71], [7.117, 5.964, 13.581], [1.568, 6.332, 16.855], [3.888, 7.194, 17.47], [9.075, 2.318, 13.331], [8.305, 0.128, 12.683], [7.39, 3.191, 17.035], [0.015, 2.015, 17.109], [6.078, 5.186, 18.5], [6.849, 5.891, 15.652], [3.331, 4.579, 13.243], [5.009, 3.501, 15.59], [2.11, 6.132, 19.225], [3.713, 0.246, 17.103], [7.287, 9.962, 14.892], [8.129, 7.036, 16.988], [7.38, 3.379, 14.344]]}, "run_times": ["melt and quench of 2 cells with the learned potential PET-MAD, 64 runs (166 atoms): 2,287 to 4,981 s each on 4 vCPUs (AMD EPYC, Intel Xeon).", "r²SCAN relaxation, 128 runs (166 atoms): 161 to 1,592 s each on 16 vCPUs (AMD EPYC, Intel Xeon).", "HSE06 single point, 4 runs (166 atoms): 442 to 631 s each on 16 vCPUs (AMD EPYC)."]}